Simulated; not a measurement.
{"formula": "C15H16INO3", "space_group": "P2_1", "property": "refractive index and optical absorption", "method": {"name": "r²SCAN+rVV10 by independent particles, moved to HSE06's gap, without excitons, local fields, phonons or spin–orbit coupling", "program": "dft", "known_error": "In our tests on three crystals of molecules or rare-gas atoms the refractive index was 6 to 9% too high, partly because their relaxed cells are denser than the measured ones."}, "notes": ["Local fields, which are strong in a molecule or a molecular ion, would lower the index most along its bonds, and can halve the birefringence, though they hardly changed a carbonate's. If p, d or f levels of I form a band edge, spin–orbit coupling mixes them, which can brighten a weak or forbidden transition, though not one that parity forbids, and can shrink the spread between polarisations.", "The onsets rest on HSE06's gap, which is too narrow in such crystals, and leave out excitons, which lower a real edge and so take back much of that error, or reverse it. In our two tests, that gap lay 0.3 and 0.4 eV above the measured edge of absorption.", "Coordinates of k are in the reciprocal axes of the conventional cell.", "The remaining notes are on the crystal's structure and ground state.", "In a crystal of molecules, the gap in r²SCAN+rVV10 was typically 35 to 45% narrower than by G₀W₀ in our tests.", "With spin–orbit coupling a gap in r²SCAN+rVV10 is usually too narrow, so it needn't be nearer the real one than the gap without."], "caution": "Some of these results are doubtful; see the notes after them.", "structure": {"cell": {"a": 7.945, "b": 7.37, "c": 12.353, "beta": 99.56}, "sites": [["C", "2a", 0.0007, 0, 0.197], ["C", "2a", 0.1399, 0.383, 0.8669], ["C", "2a", 0.0949, 0.3694, 0.4498], ["C", "2a", 0.1549, 0.3775, 0.562], ["C", "2a", 0.1438, 0.5019, 0.3809], ["C", "2a", 0.1018, 0.0944, 0.1206], ["C", "2a", 0.2661, 0.515, 0.6052], ["C", "2a", 0.2523, 0.6411, 0.4243], ["C", "2a", 0.3149, 0.6478, 0.5367], ["C", "2a", 0.2521, 0.0145, 0.0812], ["C", "2a", 0.3283, 0.9818, 0.584], ["C", "2a", 0.278, 0.179, 0.1566], ["C", "2a", 0.4032, 0.8834, 0.7603], ["C", "2a", 0.3651, 0.1662, 0.2715], ["C", "2a", 0.4282, 0.8057, 0.5795], ["H", "2a", 0.0544, 0.6036, 0.7559], ["H", "2a", 0.0842, 0.2793, 0.9133], ["H", "2a", 0.0109, 0.2599, 0.4165], ["H", "2a", 0.0214, 0.1754, 0.0588], ["H", "2a", 0.116, 0.2758, 0.6162], ["H", "2a", 0.0844, 0.9181, 0.2565], ["H", "2a", 0.0968, 0.4976, 0.2932], ["H", "2a", 0.2294, 0.4637, 0.9243], ["H", "2a", 0.2126, 0.3122, 0.8122], ["H", "2a", 0.2106, 0.9873, 0.5253], ["H", "2a", 0.3151, 0.5167, 0.6925], ["H", "2a", 0.2892, 0.7457, 0.3709], ["H", "2a", 0.2732, 0.0375, -0.0021], ["H", "2a", 0.3067, 0.3007, 0.1143], ["H", "2a", 0.4066, 0.1007, 0.5758], ["H", "2a", 0.4704, 0.3243, 0.4692], ["O", "2a", 0.2866, 0.9827, 0.6938], ["O", "2a", 0.3282, 0.0616, 0.3402], ["O", "2a", 0.4117, 0.8786, 0.8585], ["N", "2a", 0.5027, 0.7899, 0.6955], ["I", "2a", 0.3528, 0.7546, 0.1288]], "relaxed_in": "r²SCAN+rVV10", "starting_structure": "a measured one from the Crystallography Open Database"}, "values": {"refractive_index_at_long_wavelengths": 1.72, "electronic_permittivity": 2.95, "refractive_index_at_589_nm": 1.75, "refractive_index_at_589_nm_by_polarisation": {"at 11° from a": 1.68, "along b": 1.78, "at 20° from c": 1.79}, "birefringence_at_long_wavelengths": 0.103, "birefringence_at_589_nm": 0.112, "abbe_number": 33, "onset_of_direct_absorption_at_1_per_μm_eV": 5.0, "onset_above_band_gap_eV": 0.03, "onset_of_direct_absorption_at_10_per_μm_eV": 5.18, "direct_absorption_at_589_nm_per_μm": 0, "efficiency_of_an_ideal_solar_cell_0.5_μm_thick_by_direct_absorption_percent": 0.0}, "ground_state": {"method": "r²SCAN+rVV10", "program": "dft", "energy_above_hull_meV_per_atom": 228, "magnetic_order": "none"}, "notes_on_the_results": {"notes": ["Every transition is moved up by 0.89 eV, which makes the least direct gap 5.00 eV, as in HSE06. The band gap in HSE06 is 4.98 eV, and without phonons nothing is absorbed between the two.", "The transition across r²SCAN+rVV10's least direct gap, at the zone-boundary point k = (0, 0, 0.5), is weak: its Kane energy 2|p|²/m is 0.16 eV, as a mean over polarisations. The first transition at that point whose mean Kane energy is 1 eV or more lies 0.77 eV higher.", "Some polarisation reaches 1 per μm at 5.00 eV, and at 5.09 eV all of them do, a spread of 0.09 eV. The first polarisation lies along b and the last at 17° from a, 90° apart.", "Up to 12 eV, the mean ε₂, smoothed by 0.1 eV, has peaks of 0.49 at 5.2 eV, 4.6 at 6.2 eV and 2.5 at 8.8 eV.", "Spin–orbit coupling, which is left out, narrows the least direct gap by 0.21 eV, and may move the onsets by as much.", "The remaining notes are on the crystal's structure and ground state.", "The crystal's relaxation moved far from the starting structure.", "Its volume ends 7% smaller than in the measured structure from which it began. The calculation leaves out thermal and zero-point expansion."]}, "run_times": {"this_property": ["HSE06 single point with band energies (72 atoms, 8 k-points, bands at 6 k-points): 39 s on 32 vCPUs (Intel Xeon).", "r²SCAN+rVV10 single point with independent-particle optics (72 atoms, 24 k-points, 289 bands, k·p interpolation between the k-points): 1.9 min on 16 vCPUs (Intel Xeon).", "r²SCAN+rVV10 single point with independent-particle optics (72 atoms, 24 k-points, 1 k-point for the optics, 108 empty bands): 88 s on 16 vCPUs (Intel Xeon).", "Together these used 74 vCPU-minutes."]}}